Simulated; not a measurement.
{"formula": "Ca2SeS", "space_group": "P4/nmm", "property": "band gap under pressure", "method": {"name": "r²SCAN, from cells of slightly less and more volume with the shape and atoms relaxed, at 0 K", "program": "dft", "known_error": "In our tests of r²SCAN on nine mostly stiff crystals without moments, the gap's dE/d ln V was on average 1.0 eV from the measured one and its dE/dP 7 meV per GPa, though a soft crystal's error per GPa can be many times that."}, "notes": ["The remaining notes are on the crystal's structure and ground state.", "The gap in r²SCAN is typically 20 to 30% too narrow, by our tests."], "structure": {"origin_choice": 2, "cell": {"a": 4.117, "c": 11.626}, "sites": [["Ca", "2c", 0.25, 0.25, 0.1198], ["Ca", "2c", 0.25, 0.25, 0.6309], ["Se", "2c", 0.25, 0.25, 0.3731], ["S", "2c", 0.25, 0.25, 0.8774]], "relaxed_in": "r²SCAN", "starting_structure": "a calculated one from the Open Quantum Materials Database"}, "values": {"gap_slope_with_pressure_meV_per_GPa": -43.9, "gap_slope_with_log_volume_eV": 2.46, "least_direct_gap_slope_with_log_volume_eV": 2.46, "hydrostatic_bulk_modulus_GPa": 56.0}, "ground_state": {"method": "r²SCAN", "program": "dft", "energy_above_hull_meV_per_atom": 11, "band_gap_eV": 2.58, "magnetic_order": "none"}, "notes_on_the_results": {"notes": ["With 2% less and more volume (steps of 0.02 in ln V), and the shape and atoms relaxed, the pressure changes by +1.17 and −1.07 GPa, which is a bulk modulus of 56.0 GPa. Each 1% of volume changes a by 0.33% and c by 0.33%.", "The r²SCAN gap changes by −51 meV when squeezed and by +48 meV when stretched, so dE/d ln V is 2.46 eV and dE/dP is −43.9 meV per GPa.", "The gap stays direct, so the least direct gap has nearly the same slope."]}, "run_times": {"this_property": ["r²SCAN relaxation in a fixed cell, 5 runs (8 atoms, 196 k-points): from 8 s (1 step) to 14 s (3 steps) on 4 vCPUs (AMD EPYC), summing to 51 s.", "r²SCAN single point with band energies, 3 runs (8 atoms, 50 k-points, bands at 30 k-points): 6 to 8 s each on 4 vCPUs (AMD EPYC), summing to 21 s.", "Together these used 4.8 vCPU-minutes."]}}